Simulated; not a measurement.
{"formula": "AgPtH2Cl8", "space_group": "C2/m", "property": "refractive index and optical absorption", "method": {"name": "r²SCAN+rVV10 by independent particles, moved to HSE06's gap, without excitons, local fields, phonons or spin–orbit coupling", "program": "dft", "known_error": "We have no test on magnets, and in our tests on 54 other crystals with direct gaps over 1.2 eV, it missed the refractive index measured below the gap by 3% on average."}, "notes": ["The onsets share the error of HSE06's gap. We have no test on such magnets, and in our tests on 44 magnetic insulators of 3d metals HSE06 missed the measured gap by 0.7 eV on average.", "The remaining notes are on the crystal's structure and ground state.", "Without a U, the gap in r²SCAN+rVV10 of a compound with moments on an open d shell can be several times too narrow.", "r²SCAN+rVV10 can choose the wrong magnetic order, or give one to a crystal that really has none."], "caution": "Some of these results are doubtful; see the notes after them.", "structure": {"cell": {"a": 9.623, "b": 7.772, "c": 7.045, "beta": 91.72}, "sites": [["Ag", "2a", 0, 0, 0], ["Pt", "2c", 0, 0, 0.5], ["H", "4i", 0.2855, 0, 0.8002], ["Cl", "4i", 0.2428, 0, 0.5053], ["Cl", "4i", 0.3008, 0, 0.9873], ["Cl", "8j", 0.0016, 0.2105, 0.7348]], "relaxed_in": "r²SCAN+rVV10", "starting_structure": "a calculated one from the Alexandria database"}, "values": {"refractive_index_at_long_wavelengths": 2.29, "electronic_permittivity": 5.32, "refractive_index_at_589_nm": 1.5, "refractive_index_at_589_nm_by_polarisation": {"along c": 0.38, "along a": 1.98, "along b": 2.13}, "birefringence_at_long_wavelengths": 0.715, "birefringence_at_589_nm": 1.754, "abbe_number": null, "onset_of_direct_absorption_at_1_per_μm_eV": 1.23, "onset_above_band_gap_eV": 0.1, "onset_of_direct_absorption_at_10_per_μm_eV": 1.6, "direct_absorption_at_589_nm_per_μm": 6.1, "efficiency_of_an_ideal_solar_cell_0.5_μm_thick_by_direct_absorption_percent": 28.5}, "ground_state": {"method": "r²SCAN+rVV10", "program": "dft", "energy_above_hull_meV_per_atom": 10, "magnetic_order": "antiferromagnetic"}, "notes_on_the_results": {"notes": ["Every transition is moved up by 0.98 eV, which makes the least direct gap 1.23 eV, as in HSE06. The band gap in HSE06 is 1.13 eV, and without phonons nothing is absorbed between the two.", "The transition across r²SCAN+rVV10's least direct gap is forbidden or nearly so: its Kane energy 2|p|²/m is under 0.01 eV. No transition at that point up to 3.0 eV higher has a mean Kane energy of 1 eV.", "Some polarisation reaches 1 per μm at 1.23 eV, and at 1.34 eV all of them do, a spread of 0.11 eV. The first polarisation lies nearly perpendicular to the bc plane and the last along b, 90° apart.", "Up to 8 eV, the mean ε₂, smoothed by 0.1 eV, has 6 peaks, of which the lowest in energy and the most prominent are 7.9 at 1.7 eV, 3.5 at 3.5 eV, 3.7 at 5.7 eV and 2.3 at 6.8 eV.", "Light of 589 nm lies above the direct gap, so the index there is the real part of a complex one, which we haven't tested and which can change fast with the wavelength. The mean index rises by 0.3536 from 656 to 486 nm, for an Abbe number of 1.4, which doesn't count, since the crystal absorbs at or near those wavelengths.", "The mean indices, the absorption, its onsets and the efficiency are from n and k averaged over the three principal polarisations, whose permittivities are the eigenvalues of the complex tensor. The electronic permittivity is the mean of those eigenvalues in the static limit, and so needn't be the mean index squared. At 589 nm the three polarisations have indices of 0.38, 1.98 and 2.13, and coefficients 4πk/λ of 14, 1.6 and 2.5 per μm. The onsets that are given for single polarisations are for linear ones, which needn't be these. Where the polarisations differ much, a real film or powder can be far from their mean, depending on its grains' size and orientation. Strong transitions at lower photon energies push at least one polarisation's ε₁ near or below zero there. Local fields and those transitions' lifetimes would move and weaken that resonance, so the values at this wavelength are only rough.", "Sunlight (AM1.5G) offers 43.3 mA/cm² above the band gap of 1.13 eV, of which a film 500 nm thick on a mirror, with no reflection at its front, absorbs 37.0 by direct transitions. With only the radiative loss of a perfect absorber with that gap, a film's efficiency would be 28.5%. That is as uncertain as the absorption near the edge.", "The shift exceeds the gap that it corrects, so the strength of the absorption near the edge is uncertain. Where that absorption is strong, the index is uncertain too, even at long wavelengths. In a magnet one shift for all transitions is crude, and those within an ion's own shell, which colour many such crystals, are missing. Local fields would lower the index and the absorption most for light polarised perpendicular to its chains. If p, d or f levels of Pt form a band edge, spin–orbit coupling mixes them, which can brighten a weak or forbidden transition, though not one that parity forbids, and can shrink the spread between polarisations.", "The remaining notes are on the crystal's structure and ground state.", "The crystal's relaxation began in space group P-1 with 12 atoms in the primitive cell, and ended within 0.03 Å of the higher symmetry of space group C2/m."]}, "run_times": {"this_property": ["HSE06 single point with band energies (24 atoms, 3×3×3 k-mesh, bands at 9 k-points, spin-polarised): 2.2 min on 32 vCPUs (Intel Xeon).", "r²SCAN+rVV10 single point with independent-particle optics (24 atoms, 192 k-points, 204 bands, k·p interpolation between the k-points, spin-polarised): 6.6 min on 16 vCPUs (Intel Xeon).", "r²SCAN+rVV10 single point with independent-particle optics (24 atoms, 192 k-points, 1 k-point for the optics, 40 empty bands, spin-polarised): 1.9 min on 16 vCPUs (Intel Xeon).", "Together these used 3.5 vCPU-hours."]}}